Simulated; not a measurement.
{"formula": "MgGa2TeSe3", "space_group": "P1", "property": "phonon spectrum", "method": {"name": "harmonic phonons by finite displacements in r²SCAN+rVV10", "program": "The DFT code for the forces and phonopy 4.13 for the dynamical matrices, with our own scripts for the force constants, their interpolation and the sums", "known_error": "In our tests of r²SCAN on insulators without moments, the highest optical frequency at Γ, without any longitudinal shift, was typically 1.3% from the measured one (91 crystals) and the entropy at 298 K 1.2% (62), with nine in ten within about 6 and 4%, but one soft polar mode was 30% too low. Those tests had phonopy's usual interpolation, and not this one, which hasn't been tested against measurement. It's least sure for the softest sound waves, which it can make too stiff or too soft, and so for the displacements, above all in layers, chains or molecules."}, "notes": ["The force constants are from frozen waves at 8 distinct wavevectors, on a superlattice that is at least 11 Å across.", "The LO–TO splitting is from Born charges and ε∞ found by perturbation theory with r²SCAN.", "The optical frequencies at Γ are without the shift of the longitudinal modes.", "The sums over the modes are given whether or not the crystal survives to each temperature, and leave out anharmonicity and thermal expansion.", "An instability between the calculated wavevectors could be missed, as could a weak one to a uniform strain.", "The Debye temperature is that of a Debye spectrum with the same mean frequency, and can lie far from the usual one, which rests on the sound waves.", "Wavevectors q are in the reciprocal axes of the conventional cell.", "The values leave out spin–orbit coupling.", "The remaining notes are on the crystal's structure and ground state.", "The gap in r²SCAN+rVV10 is typically 20 to 30% too narrow, by our tests.", "With spin–orbit coupling a gap in r²SCAN+rVV10 is usually too narrow, so it needn't be nearer the real one than the gap without."], "values": {"has_imaginary_modes": false, "highest_frequency_cm-1": 307, "optical_frequencies_at_gamma_cm-1": [71, 78, 95, 96, 103, 114, 126, 166, 183, 209, 222, 230, 239, 243, 245, 252, 277, 285], "highest_longitudinal_frequency_at_gamma_cm-1": 307, "frequencies_at_zone_boundary_cm-1": {"q = (0, 1/2, 1/2)": [35, 52, 69, 72, 82, 88, 91, 107, 111, 130, 155, 173, 208, 225, 233, 240, 246, 254, 260, 279, 299], "q = (1/2, 1/2, 0)": [40, 51, 58, 61, 68, 71, 92, 93, 120, 144, 168, 182, 211, 227, 237, 238, 247, 252, 258, 283, 290], "q = (1/2, 0, 1/2)": [41, 53, 69, 75, 77, 83, 96, 103, 114, 130, 152, 175, 209, 225, 234, 240, 246, 253, 256, 287, 291], "q = (1/2, 0, 0)": [41, 54, 64, 71, 80, 85, 97, 100, 115, 129, 154, 177, 207, 223, 238, 239, 247, 251, 264, 279, 292], "q = (1/2, 1/2, 1/2)": [43, 50, 53, 59, 65, 77, 87, 102, 114, 152, 171, 174, 209, 228, 233, 239, 248, 253, 260, 280, 288], "q = (0, 1/2, 0)": [43, 55, 62, 72, 78, 85, 91, 106, 115, 131, 152, 176, 208, 231, 234, 236, 244, 248, 265, 276, 296], "q = (0, 0, 1/2)": [58, 59, 66, 69, 73, 78, 84, 87, 96, 123, 165, 183, 213, 227, 230, 239, 248, 249, 275, 287, 301]}, "dispersion_cm-1": {"(ζ, 0, 0)": {"ζ = 0": [0, 0, 0, 71, 78, 95, 96, 103, 115, 127, 167, 183, 211, 222, 234, 240, 243, 246, 272, 284, 292], "ζ = 1/8*": [16, 20, 28, 73, 78, 89, 97, 103, 115, 127, 166, 182, 210, 223, 234, 241, 244, 246, 272, 283, 291], "ζ = 1/4*": [29, 38, 51, 72, 79, 85, 94, 103, 115, 127, 163, 179, 209, 224, 235, 240, 246, 247, 271, 281, 291], "ζ = 3/8*": [38, 50, 65, 68, 80, 85, 95, 101, 115, 128, 157, 177, 208, 223, 237, 240, 247, 249, 267, 280, 292], "ζ = 1/2": [41, 54, 64, 71, 80, 85, 97, 100, 115, 129, 154, 177, 207, 223, 238, 239, 247, 251, 264, 279, 292]}, "(0, ζ, 0)": {"ζ = 0": [0, 0, 0, 71, 78, 95, 96, 103, 115, 127, 167, 184, 212, 228, 231, 239, 245, 249, 252, 280, 307], "ζ = 1/8*": [16, 20, 27, 70, 80, 91, 95, 104, 114, 127, 166, 182, 211, 228, 231, 239, 245, 249, 255, 280, 305], "ζ = 1/4*": [30, 38, 51, 68, 83, 86, 92, 104, 114, 128, 163, 179, 210, 229, 232, 238, 245, 248, 260, 278, 302], "ζ = 3/8*": [40, 50, 63, 67, 79, 88, 92, 104, 114, 129, 157, 177, 209, 230, 233, 237, 244, 248, 264, 277, 298], "ζ = 1/2": [43, 55, 62, 72, 78, 85, 91, 106, 115, 131, 152, 176, 208, 231, 234, 236, 244, 248, 265, 276, 296]}, "(0, 0, ζ)": {"ζ = 0": [0, 0, 0, 71, 78, 95, 96, 104, 116, 127, 167, 183, 218, 222, 231, 242, 243, 247, 259, 278, 302], "ζ = 1/8*": [18, 19, 26, 71, 78, 92, 94, 101, 113, 129, 168, 182, 217, 224, 230, 241, 244, 249, 261, 279, 301], "ζ = 1/4*": [35, 36, 51, 72, 77, 86, 87, 94, 107, 129, 169, 180, 215, 226, 230, 240, 246, 250, 266, 282, 301], "ζ = 3/8*": [50, 51, 69, 72, 74, 80, 82, 86, 100, 126, 167, 182, 214, 227, 230, 240, 248, 249, 272, 286, 300], "ζ = 1/2": [58, 59, 66, 69, 73, 78, 84, 87, 96, 123, 165, 183, 213, 227, 230, 239, 248, 249, 275, 287, 301]}}, "density_of_states": {"bin_width_cm-1": 20, "percent_of_modes": [0, 2, 9, 13, 12, 6, 4, 2, 8, 0, 5, 12, 14, 5, 8, 0]}, "mean_frequency_cm-1": 162, "mean_frequency_by_element_cm-1": {"Mg": 240, "Ga": 174, "Te": 109, "Se": 145}, "debye_temperature_of_the_mean_frequency_K": 310, "widest_gap_cm-1": 23, "branch_groups": [{"branches": 12, "range_cm-1": [0, 184], "kinetic_energy_percent": {"Se": 53, "Te": 22, "Ga": 21}}, {"branches": 9, "range_cm-1": [207, 307], "kinetic_energy_percent": {"Ga": 38, "Se": 30, "Mg": 27}}], "zero_point_energy_meV_per_atom": 30.1, "vibrational_free_energy_meV_per_atom": {"50 K": 29, "100 K": 24, "200 K": 3, "298 K": -30, "600 K": -172, "1000 K": -421}, "vibrational_entropy_J_per_K_mol_atoms": {"50 K": 5.3, "100 K": 13.8, "200 K": 27.1, "298 K": 36.2, "600 K": 53.1, "1000 K": 65.7}, "isochoric_heat_capacity_J_per_K_mol_atoms": {"50 K": 8.6, "100 K": 16.1, "200 K": 21.8, "298 K": 23.4, "600 K": 24.6, "1000 K": 24.8}, "isochoric_specific_heat_at_298_K_J_per_g_K": 0.311, "mean_on_site_force_constant_N_per_m": {"Mg": 91, "Ga": 150, "Te": 120, "Se": 124}, "rms_displacement_along_one_axis_at_298_K_Å": {"Mg": 0.124, "Ga": 0.111, "Te": 0.11, "Se": 0.111}, "rms_displacement_along_one_axis_at_0_K_Å": {"Mg": 0.061, "Ga": 0.045, "Te": 0.041, "Se": 0.045}, "rms_displacement_by_axis_at_298_K_Å": {"Mg": {"a": 0.121, "b": 0.116, "c": 0.126}, "Ga": {"a": 0.113, "b": 0.113, "c": 0.106}, "Te": {"a": 0.109, "b": 0.109, "c": 0.116}, "Se": {"a": 0.111, "b": 0.111, "c": 0.106}}}, "structure": {"cell": {"a": 5.793, "b": 5.902, "c": 6.788, "alpha": 114.2, "beta": 114.46, "gamma": 91.08}, "sites": [["Mg", "1a", 0, 0, 0], ["Ga", "1a", 0.2162, 0.741, 0.4792], ["Ga", "1a", 0.4719, 0.5121, 0.9875], ["Te", "1a", 0.5948, 0.1405, 0.7038], ["Se", "1a", 0.0963, 0.6036, 0.7213], ["Se", "1a", 0.3761, 0.402, 0.2564], ["Se", "1a", 0.8447, 0.8723, 0.2533]], "relaxed_in": "r²SCAN+rVV10", "starting_structure": "a calculated one from the Open Quantum Materials Database"}, "ground_state": {"method": "r²SCAN+rVV10", "program": "dft", "energy_above_hull_meV_per_atom": 23, "magnetic_order": "none"}, "notes_on_the_results": {"notes": ["For the interpolation, each force constant, apart from the dipoles' part, which is summed by Ewald's method, is shared among its pair's periodic images, with weights that fall as the seventh power of their distance, and the shares are then adjusted to meet Born and Huang's conditions of rotational invariance and zero stress. That leaves the modes at the superlattice's own wavevectors as they were calculated.", "The zone's boundary is listed only where a wave doubles the cell. The softest mode there has 37% of its kinetic energy on Se, 32% on Te and 28% on Ga.", "The dispersion's lines are in the reciprocal axes of the conventional cell, and run from Γ up to the wave that doubles the primitive cell. A point with * is interpolated, which is least sure for the lowest branches, and can make a real mode imaginary, or an imaginary one real. At ζ = 0 the longitudinal modes have their shift for that direction."]}, "run_times": {"this_property": ["r²SCAN+rVV10 single point, 190 runs: from 7 s (7 atoms, 192 k-points) to 26 s (14 atoms, 96 k-points) on 16 vCPUs (AMD EPYC), summing to 58 min.", "r²SCAN DFPT permittivity and Born charges with their ground state (7 atoms, 100 k-points, further k-points of its own for the field's response): 68 s on 16 vCPUs (AMD EPYC).", "phonopy, phonon spectrum and thermal properties from given force constants (7 atoms): 3 s on 4 vCPUs (AMD EPYC).", "phonopy, phonon spectrum and thermal properties from given force constants (7 atoms): 14 s on 1 vCPU (Intel Xeon).", "phonopy, phonon density of states from given force constants (7 atoms): 6 s on 1 vCPU (Intel Xeon).", "phonopy, phonon dispersion from given force constants (7 atoms): 1 s on 1 vCPU (Intel Xeon).", "Together these used 16 vCPU-hours."]}}